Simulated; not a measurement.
{"formula": "Ag2PO3F", "space_group": "C2/c", "property": "point defect", "of": {"defect": "Fe on Ag's site", "site": ["Ag", "4e", 0, 0.0336, 0.25]}, "method": {"name": "HSE06 supercell at one k-point, with the atoms held where r²SCAN left them after a search in PBEsol, and corrected for its size", "program": "VASP 6.6.1, with our DFT code for the band gap and the permittivities, and pydefect 0.10.1 for the correction", "known_error": "Twelve levels of V to Ni in five semiconductors, none an oxide or halide, lay 0.2 eV too near the valence band on average and up to 0.75."}, "notes": ["VASP then ran HSE06 on four of the defect's structures and on the perfect cell, with the atoms held. Those are the states that were stable in r²SCAN or might become so, with any other spin that lay lowest in PBEsol but that neither of the two could hold, and the hybrid hasn't tested any other charge. The valence-band top is the perfect cell's highest level, moved by r²SCAN's step from its k-point to the true top, and the gap of 2.7 eV is HSE06's by our DFT code.", "Only the nearest neighbours are listed, so longer bonds may be left out.", "The remaining notes are on the crystal's structure and ground state.", "r²SCAN puts Cu's and Ag's filled d levels too high, so such a compound's gap is typically 0.8 to 1.5 eV too narrow, and can close."], "caution": "Some of these results are doubtful; see the notes after them.", "values": {"host_band_gap_eV": 2.67, "stable_charges": [1, 0], "further_charges_may_be_stable": true, "transition_levels": [{"charges": "+1/0", "above_valence_band_eV": null, "below_conduction_band_eV": null}]}, "structure": {"cell": {"a": 9.35, "b": 5.446, "c": 14.825, "beta": 84.83}, "sites": [["Ag", "4a", 0, 0, 0], ["Ag", "4e", 0, 0.0336, 0.25], ["Ag", "8f", 0.1255, 0.4466, 0.6768], ["P", "8f", 0.1947, 0.4506, 0.883], ["O", "8f", 0.0802, 0.2547, 0.8751], ["O", "8f", 0.1539, 0.1491, 0.1146], ["O", "8f", 0.1839, 0.3364, 0.3176], ["F", "8f", 0.1571, 0.4339, 0.4805]], "relaxed_in": "r²SCAN", "starting_structure": "a measured one from the Crystallography Open Database"}, "ground_state": {"method": "r²SCAN", "program": "our DFT code", "energy_above_hull_meV_per_atom": 4, "magnetic_order": "none"}, "notes_on_the_results": {"notes": ["Charges from +3 to −1 were calculated, in a supercell of 112 atoms whose images lie 10.8 Å apart. There, at one mean-value k-point, away from Γ, VASP relaxed 30 defect structures with PBEsol, and then, with r²SCAN, the best at each charge that the defect held. A relaxation stops, often at its first step in the second functional, once it is predicted to gain under 4 meV more in the first or 8 meV in the second, and that gain is counted. One that runs out of steps may have up to 50 meV left. The size correction (after Kumagai and Oba) uses a static permittivity of 7.5 to 9.1 by axis. Of three sites it is on the one that is lowest at a charge of +1, by 0.41 and 0.47 eV in PBEsol. Its other charges were started only there, and on another site its levels may differ.", "As the Fermi level rises through the gap, the defect's charge goes from +1 to 0. (+1/0) isn't settled: at a charge of 0, a further electron may well be held like the one before it, but this method can't show by how much. It isn't known whether the defect can turn negative.", "Counting from the valence-band top, the study from r²SCAN's energies, in the same gap, has (+1/0) not settled.", "At a charge of +1, with four unpaired electrons and 94% of the atoms' spin on one Fe, it has 4 O at 1.96 to 2.05 Å, where Ag had 6 O at 2.44 to 2.64 Å (of which 2 O are now 3.27 Å away), and lies 0.9 Å off the site.", "In HSE06 some of the charge is in a band at a charge of −1, so that state is left out.", "At a charge of −1 at least one starting structure didn't settle, or rearranged the whole cell, and is left out. Where Fe has a partly filled d or f shell, its levels are less sure, since its structures and spins come from semilocal functionals, and a hybrid too can misplace such a shell.", "These further numbers aren't settled. By HSE06's own states, at +1, 0 and −1, (+1/0) lies 0.21 eV inside the conduction band. The energy of so spread an electron depends on the cell. At its one k-point, the perfect crystal's lowest empty level lies 0.43 eV above the conduction-band bottom, and the electron gains up to 0.09 eV by exchange with itself.", "HSE06 often makes so wide a gap too narrow, by a few tenths of an eV or, in the widest, by over 2 eV, so levels may lie further from one edge or both than is given, and one just inside the true gap may be missed."]}, "run_times": {"this_property": ["Our DFT code, r²SCAN single point (28 atoms, 24 k-points): 15 s on 4 vCPUs (AMD EPYC).", "Our DFT code, HSE06 single point with band energies (28 atoms, 42 k-points, bands at 2 k-points): 7.6 min on 16 vCPUs (AMD EPYC).", "Our DFT code, r²SCAN single point with band energies (28 atoms, 54 k-points, bands at 4 k-points): 11 s on 16 vCPUs (AMD EPYC).", "Our DFT code, r²SCAN DFPT Γ-point phonons, permittivity and Born charges with their ground state (28 atoms, 72 k-points, further k-points of its own for the field's response): 6.0 min on 16 vCPUs (AMD EPYC).", "pydefect, finite-size charge corrections, 32 runs: 2 to 4 s each on 4 vCPUs, summing to 79 s.", "Its runs, timed or not, include those on the perfect crystal, and the semilocal search for the defect's structures."]}}